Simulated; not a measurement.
{"formula": "MnTaV2O8", "space_group": "Cmmm", "property": "effective masses", "method": {"name": "r²SCAN+U without spin–orbit coupling or phonons, as the bare bands' conductivity masses, averaged over each edge's carriers at 300 K", "program": "The DFT code and BoltzTraP2 26.3.1", "known_error": "We have no test on magnets, whose masses depend strongly on the functional and the U."}, "notes": ["A carrier's mass is the harmonic mean over directions.", "The distance to the next band is the least at one k-point, among the states within 0.1 eV of the edge.", "A density-of-states mass is that of one band with both spins which would hold as many carriers.", "The moments are held in their order, which a real crystal may have lost at 300 K. Another order, even of nearly the same energy, can halve or double a heavy mass.", "These masses can depend strongly on the U, and with the same U two codes differed by a quarter in one of our tests. Real carriers in such a crystal may hop as small polarons, which are left out.", "Coordinates of k are in the reciprocal axes of the conventional cell.", "The remaining notes are on the crystal's structure and ground state.", "In our tests on oxides, the gap in r²SCAN with a U missed measured ones by 0.5 eV on average, and was about as often too wide as too narrow.", "r²SCAN+U can choose the wrong magnetic order, or give one to a crystal that really has none."], "caution": "Some of these results are doubtful; see the notes after them.", "structure": {"cell": {"a": 6.422, "b": 6.388, "c": 6.09}, "sites": [["Mn", "2a", 0, 0, 0], ["Ta", "2d", 0, 0, 0.5], ["V", "4l", 0, 0.5, 0.2437], ["O", "4i", 0, 0.3053, 0], ["O", "4j", 0, 0.306, 0.5], ["O", "8o", 0.2075, 0, 0.2588]], "relaxed_in": "r²SCAN+U (U = 1.7 eV on Mn and 1 eV on V)", "starting_structure": "a calculated one from the Alexandria database"}, "values": {"electron_mass_mₑ": 2.2, "electron_masses_by_direction_mₑ": {"along c": 1.2, "along a": 3.0, "along b": 5.2}, "electron_density_of_states_mass_mₑ": 1.4, "effective_density_of_conduction_states_at_300_K_per_cm3": 4.1e+19, "conduction_bottom_at": "Γ", "distance_to_the_next_conduction_band_of_its_spin_eV": 0.61, "distance_to_the_conduction_bottom_of_the_other_spin_eV": 1.03, "hole_mass_mₑ": 1.8, "hole_masses_by_direction_mₑ": {"along c": 1.2, "along b": 1.2, "along a": 27}, "hole_density_of_states_mass_mₑ": 2.7, "effective_density_of_valence_states_at_300_K_per_cm3": 1.1e+20, "valence_top_at": "zone-boundary point k = (0.5, 0.5, 0.5)", "distance_to_the_next_valence_band_of_its_spin_eV": 0.29, "distance_to_the_valence_top_of_the_other_spin_eV": 1.02}, "ground_state": {"method": "r²SCAN+U", "program": "dft", "energy_above_hull_meV_per_atom": 47, "magnetic_order": "ferromagnetic"}, "notes_on_the_results": {"notes": ["HSE06 puts the valence top at zone-boundary point k = (0, 0, 0.5), so the holes' masses may differ from these.", "The gap of these bands, 0.41 eV, is well under HSE06's, 1.98, but HSE06 can overstate the gaps of such compounds, so either may be the nearer.", "The real crystal may be a metal, without these band edges.", "The remaining notes are on the crystal's structure and ground state.", "The gap depends on the magnetic order: on the k-points of the final runs in r²SCAN+U, an order with opposed spins at +5.5 meV per Mn or V atom has a gap about 0.5 eV wider than the given order's."]}, "run_times": {"this_property": ["r²SCAN+U single point with band energies, 5 runs (12 atoms, 288 k-points, spin-polarised): from 12 s (bands at 80 k-points) to 18 s (bands at 253 k-points) on 16 vCPUs (AMD EPYC), summing to 80 s.", "BoltzTraP2, band interpolation and Boltzmann transport (12 atoms, 5 bands, 579 irreducible k-points): 7 s on 4 vCPUs (AMD EPYC).", "Together these used 22 vCPU-minutes."]}}